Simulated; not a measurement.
{"formula": "MgMo4Rh5", "space_group": "P4/mmm", "property": "plasma frequency and Fermi velocity", "method": {"name": "r²SCAN", "program": "The DFT code and BoltzTraP2 26.3.1", "known_error": "In our tests on 28 metals, its plasma frequencies missed the measured ones by 13% in the median and were mostly too high, most of all in the magnets Fe and FeSn, at 1.7 and 2.6 times the measured."}, "notes": ["BoltzTraP2 interpolated the bands from 380 irreducible k-points. The sums over the Fermi surface are at 300 K, without spin–orbit coupling. The plasma frequency is Drude's, unscreened. All electrons are taken to have one mean free path λ, which isn't calculated. Correlations that make electrons heavier are left out."], "values": {"plasma_frequency_eV": 6.19, "rms_fermi_velocity_1e5_m_per_s": 6.25, "resistivity_times_mean_free_path_1e-16_ohm_m2": 8.38, "lowest_plasma_frequency_eV": 4.64, "highest_plasma_frequency_eV": 6.83, "resistivity_times_mean_free_path_along_best_axis_1e-16_ohm_m2": 6.95, "resistivity_times_mean_free_path_along_worst_axis_1e-16_ohm_m2": 14.3}, "structure": {"cell": {"a": 2.768, "c": 18.99}, "sites": [["Mg", "1a", 0, 0, 0], ["Mo", "2g", 0, 0, 0.1956], ["Mo", "2g", 0, 0, 0.3986], ["Rh", "1d", 0.5, 0.5, 0.5], ["Rh", "2h", 0.5, 0.5, 0.1008], ["Rh", "2h", 0.5, 0.5, 0.2982]], "relaxed_in": "r²SCAN", "starting_structure": "a calculated one from the Alexandria database"}, "ground_state": {"method": "r²SCAN", "program": "dft", "energy_above_hull_meV_per_atom": 31, "magnetic_order": "none"}, "notes_on_the_results": {"notes": ["The plasma frequency is 6.83 eV in the ab plane and 4.64 along c, with a root mean square of 6.19. On their own k-mesh, these sums have 0.55 states per eV and atom at the Fermi level.", "The resistivity times λ is 6.95 × 10⁻¹⁶ Ω m² in the ab plane and 14.3 along c, with a harmonic mean of 8.38."]}, "run_times": {"this_property": ["r²SCAN single point with band energies (10 atoms, 392 k-points, bands at 77 k-points): 22 s on 4 vCPUs (AMD EPYC).", "r²SCAN single point with band energies, 4 runs (10 atoms, 392 k-points): from 10 s (bands at 165 k-points) to 17 s (bands at 320 k-points) on 16 vCPUs (AMD EPYC), summing to 57 s.", "BoltzTraP2, band interpolation and Boltzmann transport, 3 runs (10 atoms, 14 bands): from 10 s (380 irreducible k-points) to 17 s (165 irreducible k-points) on 4 vCPUs (AMD EPYC), summing to 42 s.", "Together these used 19 vCPU-minutes."]}}